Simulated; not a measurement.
{"formula": "Cu2PdSn", "space_group": "Pmmn", "property": "band gap", "method": {"name": "HSE06, without phonons or spin–orbit coupling", "program": "dft", "known_error": "In our tests HSE06 closed several narrow gaps, of up to 0.3 eV, and an optical one of 0.75 eV. A zero can also be false where the real crystal has a lower symmetry."}, "structure": {"origin_choice": 2, "cell": {"a": 4.411, "b": 5.515, "c": 4.832}, "sites": [["Cu", "4e", 0.25, 0.0019, 0.1506], ["Pd", "2a", 0.25, 0.25, 0.663], ["Sn", "2b", 0.25, 0.75, 0.6712]], "relaxed_in": "r²SCAN", "starting_structure": "a calculated one from the Open Quantum Materials Database"}, "values": {"band_gap_eV": 0.0, "band_gap_with_spin_orbit_eV": null}, "ground_state": {"method": "r²SCAN", "program": "dft", "energy_above_hull_meV_per_atom": 75, "band_gap_eV": 0.0, "band_gap_with_spin_orbit_eV": 0.0, "magnetic_order": "none"}, "notes_on_the_results": {"notes": ["HSE06 with spin–orbit coupling wasn't run, since so plain a metal would have no gap with it either."]}, "run_times": {"this_property": ["HSE06 single point with band energies (8 atoms, 128 k-points, bands at 2 k-points): 26 s on 16 vCPUs (AMD EPYC)."]}}